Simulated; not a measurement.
{"formula": "LuGaO3", "space_group": "P6_3/mmc", "property": "Bader charges", "method": {"name": "r²SCAN, with Bader's analysis of the density", "program": "our DFT code", "known_error": "In our tests on over 100 crystals, our DFT code's and VASP's mean charges of an element differed by 0.01 e in the median, and by about 0.3 e at most, in perchlorates, where our DFT code's match a calculation with all the electrons."}, "notes": ["A Bader charge is not an oxidation state: in a salt it's usually smaller, and in an alloy it also counts how the atoms share the space.", "Our own script averages the atoms' charges, and gives any maximum of the density on a bond between two like atoms of a non-metal or metalloid to those atoms.", "The remaining notes are on the crystal's structure and ground state.", "Another structure of this formula, one from the Materials Project in space group P6_3cm, lies 23 meV per atom below the crystal.", "The gap in r²SCAN is typically 20 to 30% too narrow, by our tests."], "values": {"mean_charges_e": {"Lu": 2.22, "Ga": 1.97, "O": -1.4}, "mean_basin_volumes_Å3": {"Lu": 11.5, "Ga": 8.3, "O": 13.3}}, "structure": {"cell": {"a": 3.432, "c": 11.675}, "sites": [["Lu", "2a", 0, 0, 0], ["Ga", "2c", "1/3", "2/3", 0.25], ["O", "2b", 0, 0, 0.25], ["O", "4f", "1/3", "2/3", 0.087]], "relaxed_in": "r²SCAN", "starting_structure": "a calculated one from the Alexandria database"}, "ground_state": {"method": "r²SCAN", "program": "our DFT code", "energy_above_hull_meV_per_atom": 36, "magnetic_order": "none"}, "run_times": {"this_property": ["Our DFT code, r²SCAN single point with Bader charges (10 atoms, 484 k-points): 12 s on 4 vCPUs (AMD EPYC)."]}}